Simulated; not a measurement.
{"film": "amorphous In–Ga–Zn oxide (In:Ga:Zn = 5:1:6)", "atoms_in_a_cell": {"In": 30, "Ga": 6, "Zn": 36, "O": 90}, "method": "Plane-wave PAW calculations in our DFT code, on periodic amorphous cells of about 72 metal atoms, which a learned potential quenched and r²SCAN relaxed. The other methods are single points there, and the nuclei are at rest. DD-PBE0 has 1/ε∞ of exact exchange, and HISS is a double range-separated hybrid. DD-RSH-CAM has Thomas and Fermi's range here, counting the d shells, which isn't fitted to ε(q) as the published method's is. In the gaps that share is 0.256 and that range 1.28 Å⁻¹, while for ε∞ DD-PBE0's share is 1.11 over r²SCAN's ε∞ of the cell. The structures are from the one k-point (¼, ¼, ¼), and the levels and masses from a 2×2×2 mesh that includes Γ. Permittivities are by perturbation theory, with the field on a shifted 2×2×2 mesh. The middle of the smooth cutoff is at 540 eV, or 510 in the hybrids and 570 in TASK, and the ageing's trials were at 330.", "film's_making": "The film is modelled by 7 cubic, periodic and stoichiometric cells of 162 atoms, with no surface and no hydrogen of their own. A learned potential cooled each from a melt, at 10 K/ps from 1,900 to 700 K, at no pressure. 1 more of this film's cells was dropped for beginning to crystallise. r²SCAN relaxed the cells to zero pressure, though a cube keeps a shear stress of about 1 GPa, and aged them: it put a vacancy (neutral, and +2) or a proton at each O, or a hydride beside each metal atom, relaxed, undid that and relaxed again, and kept any form that was over 0.04 eV lower with no O–O or metal–metal bond. A wider search can still find lower ones. A sputtered or ALD film isn't made so, and its structure may differ.", "definitions": "The gap is from the highest filled level to the lowest empty one. The former is a localised tail state, so it isn't a Tauc gap. An edge's zero is the electrostatic potential within 0.5 Å of the O nuclei, less the free atom's, as a mean. It depends on the PAW datasets, so only changes between films in one method mean anything. Those aren't band offsets, since the zero moves with O's neighbours, as a core level does. The mass is the mean of three at the conduction band's minimum, with no carriers. The ions' part is harmonic and at fixed strain, and one soft mode can raise it greatly, so a film's is its cells' median. A metal atom is bonded to each O within 2.65 Å for In, 2.4 for Ga and 2.5 for Zn. The number of atoms that a state is spread over is the inverse of the sum of their shares' squares. Bragg strength is the mean of the three largest |⟨exp(ik·r)⟩|², and crystal-like atoms are counted by Steinhardt's q₆, each for the more ordered of the cations and the anions. A cell that passed 0.35 or 25% was dropped.", "known_errors": "In one cell of InGaZnO₄, Γ alone gave gaps within 0.05 eV (1.1%) of this mesh's in r²SCAN, TASK, HSE06, PBE0, DD-RSH-CAM and G₀W₀, and finer meshes raised r²SCAN's ε∞ by 0.4%. G₀W₀'s gap there, at Γ, was 21% wider from HSE06 than from r²SCAN. Before any ageing, eight cells of InGaZnO₄ that were three times as large had mean gaps at Γ 11 ± 4% narrower in r²SCAN and 7 ± 2% in HSE06 than eight of this size (with standard errors). So the gap isn't converged in size, probably since a larger cell holds a deeper tail state. In r²SCAN those cells were 1.3 ± 0.8% denser, and their mean bonds 0.1 to 0.2% longer. For ten cells drawn at random across the films, r²SCAN in VASP (at 600 eV, with its own PAW datasets) gave gaps at Γ 1.2 to 2.7% narrower than our DFT code's, and pressures of 0.8 to 1.1 GPa, which our DFT code's stiffnesses turn into 0.8 to 1.2% more volume. With harder datasets, at 750 eV and Γ alone, one of them had −0.6 GPa.", "lab_check": "Against measured films, r²SCAN's densities of InGaZnO₄, In₂O₃ and Ga₂O₃ were 2.3% off and the peaks of six bond lengths 0.9% (root mean squares), within our bars of 5 and 2%. Ten measured gaps, of eight compositions from In:Ga:Zn 1:0:1 to Ga₂O₃, were compared with the nearest of ours. On average HSE06's were 21% too narrow, which misses our bar of 15%, r²SCAN's 56%, TASK's 25% and those of G₀W₀ on r²SCAN 6%, while HISS's were 8% too wide, DD-PBE0's 9% and DD-RSH-CAM's 34%. A measured gap is an extrapolated onset, which leaves out the tail states that set these. HSE06's changes with composition were off by 18% of the measured changes (0.14 eV), within our bar of 50%. With no bar set, for InGaZnO₄ and Ga₂O₃ the root of DD-PBE0's ε∞ was 3 to 5% under the refractive index at 620 to 980 nm, and that ε∞ with the ions' part was 1 and 10% over the static permittivity. The masses and edges weren't checked.", "network_in_r²SCAN": {"percent_of_atoms_by_their_number_of_bonds": {"In": {"4": 5, "5": 49, "6": 44, "7": 1}, "Ga": {"4": 86, "5": 14}, "Zn": {"3": 2, "4": 75, "5": 23, "6": 0}, "O": {"3": 24, "4": 75, "5": 1, "6": 0}}, "bonds'_quartiles_Å": {"In–O": [2.108, 2.162, 2.226], "Ga–O": [1.829, 1.854, 1.889], "Zn–O": [1.95, 1.992, 2.047]}, "percent_of_linked_polyhedra_that_share": {"a corner": 80, "an edge": 20, "a face": 1}, "radius_of_a_cell's_widest_void_to_the_nuclei_Å": 2.5, "Bragg_strength": 0.21, "percent_of_crystal-like_atoms": 7, "mean_Bader_charges_e": {"In": 1.92, "Ga": 1.92, "Zn": 1.3, "O": -1.29}}, "edge_states_in_HSE06": {"highest_filled": {"atoms_that_it_is_spread_over": 20, "percent_on": {"In": 2, "Ga": 0, "Zn": 15, "O": 83}}, "lowest_empty": {"atoms_that_it_is_spread_over": 144, "percent_on": {"In": 27, "Ga": 3, "Zn": 21, "O": 49}}}, "warnings_on_these_values": ["permittivities: soft_polar_mode (in 7 of 7 cells)"], "values": {"gap, in eV": {"mean": {"r²SCAN": 1.08, "TASK": 1.98, "HSE06": 2.17, "HISS": 3.06, "DD-PBE0": 2.91, "DD-RSH-CAM": 3.73, "G₀W₀ on r²SCAN": 2.51}, "standard_deviation_over_cells": {"r²SCAN": 0.06, "TASK": 0.07, "HSE06": 0.06, "HISS": 0.06, "DD-PBE0": 0.06, "DD-RSH-CAM": 0.06, "G₀W₀ on r²SCAN": 0.08}}, "valence edge against a reference at the O atoms, in eV": {"mean": {"r²SCAN": -10.19, "TASK": -10.69, "HSE06": -11.01, "HISS": -12.03, "DD-PBE0": -11.47, "DD-RSH-CAM": -12.32}, "standard_deviation_over_cells": {"r²SCAN": 0.06, "TASK": 0.07, "HSE06": 0.05, "HISS": 0.06, "DD-PBE0": 0.05, "DD-RSH-CAM": 0.05}}, "conduction edge against a reference at the O atoms, in eV": {"mean": {"r²SCAN": -9.11, "TASK": -8.72, "HSE06": -8.85, "HISS": -8.97, "DD-PBE0": -8.55, "DD-RSH-CAM": -8.59}, "standard_deviation_over_cells": {"r²SCAN": 0.02, "TASK": 0.03, "HSE06": 0.03, "HISS": 0.03, "DD-PBE0": 0.03, "DD-RSH-CAM": 0.03}}, "electron's effective mass, in m₀": {"mean": {"r²SCAN": 0.204, "TASK": 0.262, "HSE06": 0.237}, "standard_deviation_over_cells": {"r²SCAN": 0.005, "TASK": 0.006, "HSE06": 0.005}}, "optical permittivity ε∞": {"mean": {"r²SCAN": 4.39, "DD-PBE0": 3.9}, "standard_deviation_over_cells": {"r²SCAN": 0.04, "DD-PBE0": 0.04}}, "ions' part of the static permittivity": {"median": {"r²SCAN": 9.7}, "standard_deviation_over_cells": {"r²SCAN": 0.9}}, "density, in g/cm³": {"mean": {"r²SCAN": 6.14}, "standard_deviation_over_cells": {"r²SCAN": 0.06}}, "mean In–O bond, in Å": {"mean": {"r²SCAN": 2.179}, "standard_deviation_over_cells": {"r²SCAN": 0.006}}, "mean Ga–O bond, in Å": {"mean": {"r²SCAN": 1.869}, "standard_deviation_over_cells": {"r²SCAN": 0.01}}, "mean Zn–O bond, in Å": {"mean": {"r²SCAN": 2.012}, "standard_deviation_over_cells": {"r²SCAN": 0.006}}, "mean number of bonds of In": {"mean": {"r²SCAN": 5.42}, "standard_deviation_over_cells": {"r²SCAN": 0.07}}, "mean number of bonds of Ga": {"mean": {"r²SCAN": 4.14}, "standard_deviation_over_cells": {"r²SCAN": 0.06}}, "mean number of bonds of Zn": {"mean": {"r²SCAN": 4.21}, "standard_deviation_over_cells": {"r²SCAN": 0.04}}, "mean number of bonds of O": {"mean": {"r²SCAN": 3.77}, "standard_deviation_over_cells": {"r²SCAN": 0.03}}}, "ageing_in_r²SCAN": {"trials": 2738, "of_which_lowered_the_cell": 6, "lower_forms_taken": 5, "each_cell's_fall_in_energy_eV": [0.09, 0.0, 0.0, 0.35, 0.0, 0.08, 0.0], "like_trials_afterwards_at_random_sites": 168, "falls_of_over_0.04_eV_in_those": []}, "note_on_the_runs": "A run of the ageing, or of its test, holds dozens to hundreds of relaxations, of which only the longest gives the steps and atoms below. A figure in a warning there is one run's.", "run_times": ["anneals by molecular dynamics, and relaxations with a learned potential, and not DFT, 7 runs (162 atoms): 118 to 1,031 s each on one shared H100.", "r²SCAN relaxation of the atoms and the volume, in our DFT code, 7 runs (162 atoms): 8 to 17 s each on one H200.", "r²SCAN relaxations that age the cell, in our DFT code, 12 runs (161 to 163 atoms): 39 to 1,218 s each on one H200.", "permittivities by perturbation theory, in r²SCAN and then DD-PBE0, in our DFT code, 7 runs (162 atoms): 156 to 181 s each on one H200.", "single points in r²SCAN, TASK, HSE06, HISS, DD-PBE0, DD-RSH-CAM, with the search for lower states, in our DFT code, 7 runs (162 atoms): 173 to 202 s each on one H200.", "G₀W₀ on r²SCAN, in our DFT code, 7 runs (162 atoms): 37 to 54 s each on one H200.", "effective masses by perturbation theory, in r²SCAN, TASK and HSE06, in our DFT code, 7 runs (162 atoms): 21 to 27 s each on one H200.", "r²SCAN relaxations that test the cell's ageing, in our DFT code, 7 runs (161 atoms): 91 to 146 s each on one H200.", "r²SCAN relaxation of the atoms and the volume, in our DFT code, 3 runs (162 atoms): 36 to 70 s each on 16 vCPUs (AMD EPYC)."]}